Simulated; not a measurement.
{"formula": "Sc2TaRu3", "space_group": "Cmmm", "property": "Mössbauer parameters", "of": {"nucleus": "99Ru"}, "method": {"name": "r²SCAN", "program": "dft", "known_error": "In our tests its isomer shifts missed 11 measured ones by 0.06 mm/s on average, of a range of 1.9."}, "notes": ["The parameters are for atoms at rest. Velocities are for the γ ray of 89.4 keV. The coupling is eQVzz, for the excited level's tabulated quadrupole moment Q of +231 mb (Stone, IAEA, INDC(NDS)-0833, 2021). A site's number counts its element's sites in the structure's order.", "The isomer shift is against Ru metal, from the density at the nucleus by a straight line that is fitted to the measured shifts of 11 sites. Four of those are complex ions, which we calculated in salts of our own choice. We haven't compared this nucleus's calculated couplings with measured ones.", "Spin–orbit coupling is left out, which can move the gradients at and beside Ta. In our tests it moved some heavy elements' by next to nothing, and Bi's in Bi₂Se₃ by over half."], "caution": "The crystal's structure or ground state is in some doubt; see the notes after the results.", "structure": {"cell": {"a": 4.491, "b": 13.461, "c": 6.379}, "sites": [["Sc", "2a", 0, 0, 0], ["Sc", "2d", 0, 0, 0.5], ["Sc", "4i", 0, 0.3337, 0], ["Ta", "4j", 0, 0.3346, 0.5], ["Ru", "4l", 0, 0.5, 0.2586], ["Ru", "8n", 0, 0.1699, 0.2617]], "relaxed_in": "r²SCAN", "starting_structure": "a guess, made by putting other elements into another crystal's structure, and relaxing or resizing it with learned potentials"}, "values": {"sites": {"Ru1": {"isomer_shift_mm_per_s": -0.08, "quadrupole_coupling_mm_per_s": -0.08, "Vzz_1e21_V_per_m2": -1.08, "asymmetry": 0.45, "Vzz_axis": "along c"}, "Ru2": {"isomer_shift_mm_per_s": -0.07, "quadrupole_coupling_mm_per_s": -0.04, "Vzz_1e21_V_per_m2": -0.56, "asymmetry": 0.79, "Vzz_axis": "along a"}}, "mean_isomer_shift_mm_per_s": -0.07}, "ground_state": {"method": "r²SCAN", "program": "dft", "energy_above_hull_meV_per_atom": 0, "magnetic_order": "none"}, "notes_on_the_results": {"notes": ["At Ru1, a coarser mesh of k-points changes the quadrupole coupling by 0.01 mm/s.", "By Löwdin's projections, Ru1's d orbitals hold 7.52 electrons, and dxy + dx²−y² − (dxz + dyz)/2 − dz² is −0.01, with z along the axis of Vzz; Ru2's d orbitals hold 7.47 electrons, and dxy + dx²−y² − (dxz + dyz)/2 − dz² is +0.04, with z along the axis of Vzz. These counts move charge from anions to cations, so they compare only between sites with like neighbours, and to about 0.03 electron. A positive imbalance makes Vzz more positive, but uneven p orbitals, which aren't counted, often outweigh it.", "The remaining notes are on the crystal's structure and ground state.", "Learned potentials relaxed some other structures of this formula and put them higher, and DFT didn't calculate them, so one may still be lower."]}, "run_times": {"this_property": ["r²SCAN single point with electric field gradients, 2 runs (12 atoms): 13 s (480 k-points) and 24 s (960 k-points) on 16 vCPUs.", "r²SCAN single point (12 atoms, 480 k-points): 17 s on 16 vCPUs (Intel Xeon).", "Together these used 14 vCPU-minutes."]}}